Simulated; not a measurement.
{"formula": "Sc2O2Te", "space_group": "P6_3/mmc", "property": "electric field gradients and quadrupole couplings", "method": {"name": "r²SCAN", "program": "dft", "known_error": "These runs use's own PAW data, which differ from the ground state's."}, "notes": ["The gradients are for atoms at rest. Vzz is the tensor's principal value of largest size. A coupling is the size of eQVzz/h, for the isotope's tabulated quadrupole moment Q (Stone, IAEA, INDC(NDS)-0833, 2021).", "Spin–orbit coupling is left out, which can move the gradients at and beside Te. In our tests it moved some heavy elements' by next to nothing, and Bi's in Bi₂Se₃ by over half."], "caution": "Some of these results are doubtful; see the notes after them.", "values": {"sites": {"Sc": {"Vzz_1e21_V_per_m2": -1.18, "asymmetry": 0.0, "Vzz_axis": "along c (towards a neighbouring O)", "isotope": "45Sc", "quadrupole_coupling_size_MHz": 6.26, "highest_NQR_line_MHz": 1.34}, "O": {"Vzz_1e21_V_per_m2": -2.36, "asymmetry": 0.0, "isotope": "17O", "quadrupole_coupling_size_MHz": 1.46, "highest_NQR_line_MHz": 0.438}, "Te": {"Vzz_1e21_V_per_m2": 11.4, "asymmetry": 0.0}}}, "structure": {"cell": {"a": 3.669, "c": 13.609}, "sites": [["Sc", "4f", "1/3", "2/3", 0.0944], ["O", "4f", "1/3", "2/3", 0.5599], ["Te", "2b", 0, 0, 0.25]], "relaxed_in": "r²SCAN", "starting_structure": "a calculated one from the Alexandria database"}, "ground_state": {"method": "r²SCAN", "program": "dft", "energy_above_hull_meV_per_atom": 102, "magnetic_order": "none"}, "notes_on_the_results": {"notes": ["At O and Te, a coarser mesh of k-points may change the gradient by up to a quarter, or by 0.04 × 10²¹ V/m² where it is small.", "The remaining notes are on the crystal's structure and ground state.", "Another structure of this formula, one built by analogy with a form of Y₂O₂Te, in space group I4/mmm, lies 55 meV per atom below the crystal.", "The ground state's bands, in r²SCAN, touch or overlap only slightly, and that functional can close a real gap.", "Spin–orbit coupling takes the ground state's density of states at the Fermi level from 0.02 to 0.04 per eV per atom."]}, "run_times": {"this_property": ["r²SCAN single point with electric field gradients (10 atoms, 2,904 k-points): 82 s on 4 vCPUs (Intel Xeon).", "r²SCAN single point with electric field gradients on a coarser k-mesh as a check (10 atoms, 1,445 k-points): 38 s on 4 vCPUs (Intel Xeon).", "Together these used 8.0 vCPU-minutes."]}}